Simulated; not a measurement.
{"formula": "K3NpV2S6", "space_group": "C2/m", "property": "plasma frequency and Fermi velocity", "method": {"name": "r²SCAN", "program": "The DFT code and BoltzTraP2 26.3.1", "known_error": "In our tests on 28 metals, its plasma frequencies missed the measured ones by 13% in the median and were mostly too high, most of all in the magnets Fe and FeSn, at 1.7 and 2.6 times the measured."}, "notes": ["BoltzTraP2 interpolated the bands from 582 irreducible k-points. The sums over the Fermi surface are at 300 K, without spin–orbit coupling. The plasma frequency is Drude's, unscreened. All electrons are taken to have one mean free path λ, which isn't calculated. Correlations that make electrons heavier are left out.", "In reality an actinide's 5f bands are much changed by spin–orbit coupling and by correlation, which are left out, so these figures are only a rough guide wherever those bands reach the Fermi level.", "These are the figures of the magnetic order that is given, and can change much with that order.", "The remaining notes are on the crystal's structure and ground state.", "A partly filled 5f shell has several states in r²SCAN, and a calculation can end in one that is up to 0.1 eV per atom above the lowest, with another gap and another ranking of the magnetic orders.", "The ground state's moments on neptunium are the spins alone, without the orbital moments that spin–orbit coupling brings. The real moments on neptunium, and their order, may be quite different, or they may vanish.", "Without a U, r²SCAN can turn an insulating sulfide or selenide with moments into a metal, as r²SCAN did GaV₄S₈ in our tests, though most such metals had no gap in HSE06 either.", "r²SCAN can give a metal moments that are too large, or that the real one lacks, and can choose the wrong order."], "caution": "The crystal's structure or ground state is in some doubt; see the notes after the results.", "structure": {"cell": {"a": 6.599, "b": 11.43, "c": 7.559, "beta": 107}, "sites": [["K", "2a", 0, 0, 0], ["K", "4g", 0, 0.3362, 0], ["Np", "2d", 0, 0.5, 0.5], ["V", "4h", 0, 0.1669, 0.5], ["S", "4i", 0.2094, 0, 0.6885], ["S", "8j", 0.2401, 0.3233, 0.6895]], "relaxed_in": "r²SCAN", "starting_structure": "a calculated one from the Alexandria database"}, "values": {"plasma_frequency_eV": 0.32, "rms_fermi_velocity_1e5_m_per_s": 0.42, "resistivity_times_mean_free_path_1e-16_ohm_m2": 214, "lowest_plasma_frequency_eV": 0.26, "highest_plasma_frequency_eV": 0.35, "resistivity_times_mean_free_path_along_best_axis_1e-16_ohm_m2": 168, "resistivity_times_mean_free_path_along_worst_axis_1e-16_ohm_m2": 398, "spin_polarisation_of_current_percent": 100}, "ground_state": {"method": "r²SCAN", "program": "dft", "energy_above_hull_meV_per_atom": 22, "magnetic_order": "ferromagnetic", "kind_of_order_is_decided_in_this_method": false}, "notes_on_the_results": {"notes": ["The plasma frequency is 0.35 eV along b, 0.34 at 2° from a and 0.26 at 2° from the normal to the ab plane, with a root mean square of 0.32.", "The resistivity times λ is 168 × 10⁻¹⁶ Ω m² along b, 180 at 2° from a and 398 at 2° from the normal to the ab plane, with a harmonic mean of 214.", "The mean plasma frequency is 0.32 eV for the majority spin and 0.00 eV for the minority spin, which add in squares. In these sums the two spins have 0.51 and 0.00 states per eV and atom. With one relaxation time, the current's spin polarisation is 100%, in favour of the majority spin.", "The remaining notes are on the crystal's structure and ground state.", "The magnetic order is undecided, since the lowest states are too close to rank with confidence.", "The ground state's Fermi level lies about 0.1 eV below a gap of about 0.7 eV, with 1 hole between them for every 12 atoms. r²SCAN puts the filled 5f levels of neptunium too high and the empty ones too low, which can close a gap, and then makes its magnetic order unreliable."]}, "run_times": {"this_property": ["r²SCAN single point with band energies, 5 runs (12 atoms, 384 k-points, spin-polarised): from 1.7 min (bands at 88 k-points) to 3.5 min (bands at 227 k-points) on 16 vCPUs (Intel Xeon), summing to 12 min.", "BoltzTraP2, band interpolation and Boltzmann transport, 3 runs (12 atoms, 5 bands): from 3 s (88 irreducible k-points) to 3 s (582 irreducible k-points) on 4 vCPUs (AMD EPYC), summing to 9 s.", "Together these used 3.1 vCPU-hours."]}}